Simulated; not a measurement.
{"formula": "Ta2CoB2", "space_group": "P4/mbm", "property": "electric field gradients and quadrupole couplings", "method": {"name": "r²SCAN", "program": "dft", "known_error": "In our tests on 74 crystals, none a known magnet or with a U, 83 quadrupole couplings lay typically 10% from the measured ones, but small ones can be far off, and in four salts with nearly degenerate d orbitals Fe's Mössbauer splittings were mostly 1.6 to 3 times too large."}, "notes": ["The gradients are for atoms at rest. Vzz is the tensor's principal value of largest size. A coupling is the size of eQVzz/h, for the isotope's tabulated quadrupole moment Q (Stone, IAEA, INDC(NDS)-0833, 2021).", "Spin–orbit coupling is left out, which can move the gradients at and beside Ta. In our tests it moved some heavy elements' by next to nothing, and Bi's in Bi₂Se₃ by over half.", "The gradients are those of the magnetic state, whose order, uneven filling of the orbitals or slight distortion can give a site a gradient or an asymmetry that the structure's symmetry forbids. Where it makes a site's atoms differ, the largest is given. An NQR line leaves out the hyperfine field of that order, which would split it.", "The remaining notes are on the crystal's structure and ground state.", "r²SCAN puts the magnetic metals Cr, Fe and Co too low in energy beside many of their compounds, so one that has been made can seem unstable, most of all where that element is among its competing phases.", "r²SCAN can give a metal moments that are too large, or that the real one lacks, and can choose the wrong order."], "caution": "Some of these results are doubtful; see the notes after them.", "values": {"sites": {"Ta": {"Vzz_1e21_V_per_m2": -9.43, "asymmetry": 0.75, "isotope": "181Ta", "quadrupole_coupling_size_MHz": 723, "highest_NQR_line_MHz": 146}, "Co": {"Vzz_1e21_V_per_m2": -1.4, "asymmetry": 0.0, "isotope": "59Co", "quadrupole_coupling_size_MHz": 14.2, "highest_NQR_line_MHz": 3.05}, "B": {"Vzz_1e21_V_per_m2": -0.37, "asymmetry": 0.71, "Vzz_axis": "along c", "isotope": "11B", "quadrupole_coupling_size_MHz": 0.364, "highest_NQR_line_MHz": 0.196}}}, "structure": {"cell": {"a": 5.815, "c": 3.302}, "sites": [["Ta", "4g", 0.1813, 0.6813, 0], ["Co", "2b", 0, 0, 0.5], ["B", "4h", 0.3908, 0.8908, 0.5]], "relaxed_in": "r²SCAN", "starting_structure": "a calculated one from the Alexandria database"}, "ground_state": {"method": "r²SCAN", "program": "dft", "energy_above_hull_meV_per_atom": 18, "magnetic_order": "antiferromagnetic", "kind_of_order_is_decided_in_this_method": false}, "notes_on_the_results": {"notes": ["By Löwdin's projections, B's p orbital along the axis of Vzz holds 0.97 electrons, and the two across it 0.93 each on average. These counts move charge from anions to cations, so they compare only between sites with like neighbours, and to about 0.03 electron. In our tests an imbalance of under 0.2 electron followed the gradient poorly.", "At Ta and Co, a coarser mesh of k-points may change the gradient by up to a quarter, or by 0.04 × 10²¹ V/m² where it is small.", "The remaining notes are on the crystal's structure and ground state.", "The magnetic order is undecided, since the lowest states are too close to rank with confidence."]}, "run_times": {"this_property": ["r²SCAN single point with electric field gradients, 2 runs (20 atoms, spin-polarised): 24 s (360 k-points) and 47 s (864 k-points) on 16 vCPUs (Intel Xeon).", "r²SCAN single point (20 atoms, 360 k-points, spin-polarised): 39 s on 16 vCPUs (Intel Xeon).", "Together these used 29 vCPU-minutes."]}}